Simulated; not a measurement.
{"formula": "VPd4Pt3", "space_group": "Immm", "property": "electric field gradients and quadrupole couplings", "method": {"name": "r²SCAN", "program": "our DFT code", "known_error": "These runs use our DFT code's usual PAW data, as the ground state did."}, "notes": ["The gradients are for atoms at rest. Vzz is the tensor's principal value of largest size. A coupling is the size of eQVzz/h, for the isotope's tabulated quadrupole moment Q (Stone, IAEA, INDC(NDS)-0833, 2021). A site's number counts its element's sites in the structure's order.", "Spin–orbit coupling is left out, which can move the gradients at and beside Pt. In our tests it moved some heavy elements' by next to nothing, and Bi's in Bi₂Se₃ by over half.", "The gradients are those of the magnetic state, whose order, uneven filling of the orbitals or slight distortion can give a site a gradient or an asymmetry that the structure's symmetry forbids. Where it makes a site's atoms differ, the largest is given. An NQR line leaves out the hyperfine field of that order, which would split it.", "The remaining notes are on the crystal's structure and ground state.", "r²SCAN can give a metal moments that are too large, or that the real one lacks, and can choose the wrong order."], "caution": "Some of these results are doubtful; see the notes after them.", "values": {"sites": {"V": {"Vzz_1e21_V_per_m2": -1.94, "asymmetry": 0.41, "isotope": "51V", "quadrupole_coupling_size_MHz": 2.44, "highest_NQR_line_MHz": 0.513}, "Pd1": {"Vzz_1e21_V_per_m2": -0.58, "asymmetry": 0.05, "isotope": "105Pd", "quadrupole_coupling_size_MHz": 9.25, "highest_NQR_line_MHz": 2.77}, "Pd2": {"Vzz_1e21_V_per_m2": -2.66, "asymmetry": 0.66, "isotope": "105Pd", "quadrupole_coupling_size_MHz": 42.5, "highest_NQR_line_MHz": 11.9}, "Pt1": {"Vzz_1e21_V_per_m2": -7.89, "asymmetry": 0.46, "Vzz_axis": "along c"}, "Pt2": {"Vzz_1e21_V_per_m2": -4.03, "asymmetry": 0.45, "Vzz_axis": "along a"}}}, "structure": {"cell": {"a": 3.88, "b": 3.917, "c": 15.596}, "sites": [["V", "2a", 0, 0, 0], ["Pd", "4i", 0, 0, 0.2522], ["Pd", "4j", 0.5, 0, 0.1217], ["Pt", "2c", 0.5, 0.5, 0], ["Pt", "4j", 0.5, 0, 0.3803]], "relaxed_in": "r²SCAN", "starting_structure": "a calculated one from the Alexandria database"}, "ground_state": {"method": "r²SCAN", "program": "our DFT code", "energy_above_hull_meV_per_atom": 0, "magnetic_order": "antiferromagnetic"}, "notes_on_the_results": {"notes": ["By Löwdin's projections in our DFT code, Pt1's d orbitals hold 8.92 electrons, and dxy + dx²−y² − (dxz + dyz)/2 − dz² is +0.03, with z along the axis of Vzz; Pt2's d orbitals hold 8.97 electrons, and dxy + dx²−y² − (dxz + dyz)/2 − dz² is +0.03, with z along the axis of Vzz. These counts move charge from anions to cations, so they compare only between sites with like neighbours, and to about 0.03 electron. A positive imbalance makes Vzz more positive, but uneven p orbitals, which aren't counted, often outweigh it.", "The gradient at Pd1, Pd2, Pt1 and Pt2 is what is left of large parts that cancel. In our repeats of gradients over 0.3 × 10²¹ V/m² that passed our other checks, our DFT code's and VASP's sizes differed by over a quarter at 3 of 36 sites of Pd.", "At V, Pd1 and Pd2, a coarser mesh of k-points may change the gradient by up to a quarter, or by 0.04 × 10²¹ V/m² where it is small.", "We haven't compared a gradient at Pt1 and Pt2 with measurement, so the known error doesn't cover it."]}, "run_times": {"this_property": ["Our DFT code, r²SCAN single point with electric field gradients (16 atoms, 768 k-points, spin-polarised): 3.7 min on 16 vCPUs (Intel Xeon).", "Our DFT code, r²SCAN single point with electric field gradients on a coarser k-mesh as a check (16 atoms, 400 k-points, spin-polarised): 1.8 min on 16 vCPUs (Intel Xeon).", "Our DFT code, r²SCAN single point (16 atoms, 400 k-points, spin-polarised): 3.1 min on 16 vCPUs (AMD EPYC).", "Together these used 2.3 vCPU-hours."]}}